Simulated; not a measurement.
{"material": "amorphous Si₈₇Al₁₃ oxynitride with 22% N", "nominal_atomic_percent": {"Al": 4.74, "N": 13.98, "O": 49.57, "Si": 31.71}, "how_its_cells_were_made": "The learned potential PET-MAD-S 1.6 cooled 6 melts of about 100 atoms (starting temperature 3700 to 4500 K) at 81 to 99 K/ps, with its pressure corrected to DFT's, to 45% of their starting temperature, and then to 300 K in a few ps. VASP, in r²SCAN+rVV10 without spin, then relaxed each glass's atoms and volume at 0 K. Springs kept the hot anions from pairing. So fast a quench leaves more disorder than a real glass has, and the composition may really crystallise or unmix.", "cell": "Number 4 of 6. One cell's values scatter about the glass's.", "atoms_in_the_cell": {"Al": 5, "N": 13, "O": 48, "Si": 30}, "structure": {"method": "A learned potential's quench, last relaxed in r²SCAN+rVV10 by our DFT code.", "cubic_cell_side_angstrom": 10.726, "positions_angstrom": {"Al": [[4.02, 2.43, 7.95], [9.37, 1.01, 7.15], [3.24, 2.99, 2.64], [2.32, 4.18, 9.11], [3.01, 6.43, 0.2]], "N": [[8.07, 1.91, 8.02], [4.36, 4.06, 9.16], [5.23, 1.19, 8.41], [5.39, 0.8, 3.93], [10.62, 2.29, 3.23], [3.78, 2.04, 6.12], [1.96, 4.39, 2.96], [2.91, 8.3, 0.19], [4.26, 6.75, 9.55], [7.21, 1.11, 10.51], [3.93, 9.48, 2.54], [8.14, 3.99, 9.74], [5.45, 9.22, 0.06]], "O": [[2.52, 7.01, 2.25], [4.46, 5.72, 7.0], [5.28, 7.72, 5.36], [8.16, 9.07, 10.64], [6.81, 10.14, 8.78], [9.42, 1.93, 5.69], [7.09, 9.42, 4.33], [2.87, 1.32, 3.04], [9.02, 6.65, 4.19], [1.78, 4.6, 7.48], [9.03, 6.66, 9.71], [7.63, 8.01, 6.51], [3.58, 6.0, 4.5], [10.08, 0.42, 1.24], [2.35, 2.35, 8.86], [6.61, 10.07, 1.97], [6.18, 3.41, 0.62], [3.59, 2.94, 0.92], [6.15, 5.31, 5.13], [5.63, 7.48, 2.22], [1.17, 1.18, 5.51], [8.31, 4.09, 4.46], [8.71, 10.32, 6.5], [1.29, 9.58, 1.93], [5.73, 9.98, 6.45], [8.7, 2.69, 1.39], [10.62, 8.78, 10.65], [4.22, 9.22, 8.45], [10.72, 0.98, 8.23], [1.42, 0.21, 10.25], [4.53, 3.35, 3.76], [7.81, 4.39, 7.0], [6.33, 2.73, 5.63], [10.38, 5.88, 6.37], [4.66, 5.32, 1.12], [3.15, 10.34, 5.0], [0.99, 6.62, 4.28], [9.56, 8.67, 8.29], [2.4, 0.21, 7.57], [6.59, 5.88, 8.59], [1.98, 5.15, 10.46], [10.14, 3.69, 7.78], [7.19, 5.41, 2.59], [10.22, 8.35, 5.74], [0.46, 3.75, 5.17], [8.25, 0.86, 3.21], [9.95, 4.88, 2.66], [6.96, 6.28, 0.3]], "Si": [[9.04, 8.81, 6.78], [6.87, 1.16, 8.83], [10.35, 6.89, 5.1], [4.68, 3.84, 0.21], [2.29, 5.98, 3.53], [4.97, 2.26, 4.86], [0.39, 3.93, 3.23], [5.29, 10.28, 7.95], [5.35, 9.01, 1.74], [2.62, 8.66, 1.78], [6.1, 6.07, 1.61], [3.8, 0.12, 3.57], [4.84, 6.17, 5.49], [7.14, 4.11, 5.58], [1.48, 0.9, 8.76], [7.61, 2.76, 0.2], [7.72, 5.69, 9.75], [8.56, 5.29, 3.42], [6.92, 10.09, 10.59], [2.65, 0.76, 6.03], [8.55, 3.5, 8.13], [9.41, 1.51, 2.26], [4.97, 5.66, 8.55], [4.23, 8.41, 9.86], [6.46, 8.76, 5.66], [6.86, 0.05, 3.47], [0.37, 4.5, 6.75], [0.03, 2.11, 4.92], [9.33, 8.27, 9.82], [0.48, 10.14, 0.62]]}}, "density": {"method": "The volume that VASP's r²SCAN+rVV10 gave after the learned potential's quench.", "known_error": "It was 4% from the measured density (root mean square) in 45 oxide glasses and dense films.", "g_per_cm3": 2.59}, "thermal_conductivity": {"method": "Calculated by the harmonic theory of Allen and Feldman, in r²SCAN+rVV10 without spin, by our plane-wave PAW DFT code. That relaxed the cell's atoms again at its volume, to 0.003 eV/Å, and found its force constants by perturbation theory, at 500 eV and Γ. They were interpolated to 4×4×4 wavevectors, with the long-ranged forces of the Born charges. A mode's diffusivity sums its couplings to the others by the heat flux, and we gave that sum's delta function a Gaussian's standard deviation of 1.6 meV, which is four spacings of the lower half of the modes. The modes have Bose–Einstein statistics, and the structure is frozen at every temperature. Anharmonicity, the long free paths of sound waves, any electrons' heat and a film's interfaces are left out.", "known_error": "It usually reads low, and it failed its check on films. For about 55 bulk oxide glasses at room temperature, it gave a median 0.8 of the measured value, and 0.65 to 1.1 for eight in ten. About a quarter of those were measured as diffusivities, which we multiplied by our own heat capacities. For 19 oxide and nitride films the median was 0.8 too, but that range was 0.5 to 1.6, and it predicted the changes between one laboratory's films no better than assuming none. In–Zn and In–Ga–Zn oxides read 0.45 to 0.75, and no oxide of Hf or Zr could be checked. Other temperatures are nearly unchecked, and the cold values can be much lower still, as Si₃N₄'s was at 100 K.", "at_300_k_w_per_m_k": 1.05, "along_x_y_and_z_at_300_k_w_per_m_k": [1.05, 1.05, 1.04], "by_temperature_w_per_m_k": {"100 K": 0.465, "150 K": 0.685, "200 K": 0.844, "250 K": 0.96, "300 K": 1.05, "400 K": 1.17, "500 K": 1.24, "600 K": 1.29}}, "dielectric_response": {"method": "Perturbation theory in r²SCAN+rVV10 by our DFT code, on a shifted 2×2×2 mesh, with the ions' part from the harmonic modes at Γ. One soft mode can dominate that part in a cell.", "known_error": "These weren't themselves checked against measurements. In 356 oxide cells both constants were a median 2% above those of a method in VASP, whose static constant erred by about 25% against measured oxides. That one was 1.6 to 1.8 times too high for five of nine films with much La or Zr, and only 0.4 to 0.6 of the four highest measured constants, those of Nb₂O₅, SrTa₂O₆, LaLuO₃ and a bismuth borate.", "electronic_dielectric_constant": 2.62, "static_dielectric_constant": 5.45, "mean_born_charges_e": {"Al": 2.64, "N": -2.06, "O": -1.74, "Si": 3.23}}, "run_times": ["r²SCAN+rVV10 relaxation, perturbation theory with a field and Allen–Feldman sums in our DFT code (96 atoms): 320 s on 16 vCPUs (AMD EPYC)."]}